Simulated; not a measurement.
{"formula": "Sc3Cu2", "space_group": "P4/mmm", "property": "relaxed structure and formation energy", "method": {"name": "r²SCAN", "program": "dft", "known_error": "On alloys and other crystals with few anions or none in our tests, it missed measured formation enthalpies by 0.05 eV per atom and volumes by 1.5% on average. Its competing phases and elements may have used any of our builds. Put on one zero, their energies agreed within 0.13 meV per atom in nine of ten, but about one magnetic run in fifty ended in another state."}, "notes": ["A learned potential took the relaxation's first steps, and DFT finished it. No distortion of lower symmetry was looked for, except any that an order of spins or orbitals brings, so the crystal may be unstable against one.", "The hull is built from a list of measured and predicted phases of these elements, in the same method. Most of those were relaxed by a learned potential and then loosely by DFT, which in a few left the potential's cell as it was.", "In our tests the cohesive energies of 22 transition metals missed by 0.4 eV per atom on average, and a compound carries its elements' errors in proportion.", "The states at the Fermi level are averaged over about 0.1 eV.", "A label such as Sc1 counts that element's sites, in the structure's order.", "The formation energy is relative to hcp Sc (ferromagnetic in r²SCAN, unlike the real metal; the moments lower that metal by about 40 meV per Sc atom) and fcc Cu.", "Our list of phases has no other structure of this formula, so none was compared.", "r²SCAN can give a metal moments that are too large, or that the real one lacks, and can choose the wrong order."], "structure": {"cell": {"a": 3.241, "c": 17.744}, "sites": [["Sc", "1a", 0, 0, 0], ["Sc", "1d", 0.5, 0.5, 0.5], ["Sc", "2g", 0, 0, 0.1825], ["Sc", "2g", 0, 0, 0.3644], ["Cu", "2h", 0.5, 0.5, 0.09], ["Cu", "2h", 0.5, 0.5, 0.275]], "relaxed_in": "r²SCAN", "before_relaxation": {"source": "a calculated one from the Alexandria database", "space_group": "P4/mmm", "cell": {"a": 3.252, "c": 17.777}, "sites": [["Sc", "1a", 0, 0, 0], ["Sc", "1d", 0.5, 0.5, 0.5], ["Sc", "2g", 0, 0, 0.185], ["Sc", "2g", 0, 0, 0.3684], ["Cu", "2h", 0.5, 0.5, 0.0911], ["Cu", "2h", 0.5, 0.5, 0.277]]}}, "values": {"formation_energy_eV_per_atom": -0.198, "energy_above_hull_meV_per_atom": 33, "cohesive_energy_eV_per_atom": 4.17, "band_gap_eV": 0.0, "states_at_fermi_level_per_eV_per_atom": 0.69, "unenhanced_sommerfeld_coefficient_mJ_per_K2_per_mol_of_atoms": 1.63, "density_g_per_cm3": 4.67, "volume_Å3_per_atom": 18.63, "magnetic_order": "antiferromagnetic", "kind_of_order_is_decided_in_this_method": true, "net_moment_μB_per_formula_unit": 0.0, "dimensions_of_bonding": 3, "is_polar": false, "nearest_neighbours_Å": {"Sc–Cu": 2.79, "Sc–Sc": 3.23}, "neighbours": {"Sc1": "8 Cu at 2.79 Å and 6 Sc at 3.24 Å", "Sc2": "12 Sc (4 at 3.24 and 8 at 3.32 Å) [cuboctahedron]", "Sc3": "8 Cu at 2.82 Å and 6 Sc (1 at 3.23 and 5 at 3.24 Å)", "Sc4": "4 Cu at 2.79 Å and 9 Sc (1 at 3.23, 4 at 3.24 and 4 at 3.32 Å)", "Cu1": "8 Sc (4 at 2.79 and 4 at 2.82 Å) and 6 Cu (1 at 3.19, 4 at 3.24 and 1 at 3.28 Å)", "Cu2": "8 Sc (4 at 2.79 and 4 at 2.82 Å) and 5 Cu (4 at 3.24 and 1 at 3.28 Å)"}, "lowest_mixture_of_other_formulas": [{"formula": "Sc2Cu", "space_group": "Pnma", "share_of_atoms": 0.6, "formation_energy_eV_per_atom": -0.205, "structure_is_by_analogy": true}, {"formula": "ScCu", "space_group": "Pm-3m", "share_of_atoms": 0.4, "formation_energy_eV_per_atom": -0.27, "structure_is_from": "the Materials Project"}], "energy_above_that_mixture_meV_per_atom": 33}, "notes_on_the_results": {"notes": ["The relaxed crystal is itself among the listed phases, one from Alexandria."]}, "run_times": {"relaxation_and_ground_state": ["The learned potential PET-MAD, first guess at the structure, which DFT may not use (10 atoms): 10 s on 4 vCPUs (AMD EPYC).", "r²SCAN single point, 6 runs (10 atoms): from 10 s (162 k-points, light settings) to 24 s (256 k-points, spin-polarised, light settings) on 4 vCPUs (AMD EPYC), summing to 1.8 min.", "r²SCAN single point, 8 runs (spin-polarised): from 14 s (10 atoms, 484 k-points, light settings) to 89 s (40 atoms, 121 k-points, light settings) on 16 vCPUs, summing to 6.2 min.", "r²SCAN relaxation, 2 runs (spin-polarised, 4 steps): 17 s (10 atoms, 256 k-points) and 63 s (40 atoms, 56 k-points) on 16 vCPUs (AMD EPYC).", "r²SCAN single point, 3 runs (20 atoms, spin-polarised, light settings): from 42 s to 4.8 min (both of those: 98 k-points) on 16 vCPUs, summing to 7.5 min.", "r²SCAN single point (20 atoms, 81 k-points, spin-polarised, light settings): 70 s on 4 vCPUs (AMD EPYC).", "r²SCAN single point with band energies (20 atoms, 256 k-points, bands at 108 k-points, spin-polarised): 77 s on 16 vCPUs (AMD EPYC).", "Together these used 4.6 vCPU-hours."]}}